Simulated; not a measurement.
{"formula": "Rb8I3Cl4", "space_group": "C2/m", "property": "effective masses", "method": {"name": "r²SCAN+rVV10 without spin–orbit coupling or phonons, as the bare bands' conductivity masses, averaged over each edge's carriers at 300 K", "program": "The DFT code and BoltzTraP2 26.3.1", "known_error": "Our tests don't cover masses that fail their checks, or that are from a gap under 0.1 eV."}, "notes": ["The remaining notes are on the crystal's structure and ground state.", "r²SCAN+rVV10 can choose the wrong magnetic order, or give one to a crystal that really has none."], "caution": "Some of these results are doubtful; see the notes after them.", "values": {"electron_mass_mₑ": null, "hole_mass_mₑ": null}, "structure": {"cell": {"a": 13.877, "b": 13.888, "c": 9.812, "beta": 134.82}, "sites": [["Rb", "4g", 0, 0.2604, 0], ["Rb", "4h", 0, 0.2564, 0.5], ["Rb", "4i", 0.2638, 0, 0.5184], ["Rb", "4i", 0.2703, 0, 0.0187], ["I", "2a", 0, 0, 0], ["I", "4e", 0.25, 0.25, 0], ["Cl", "2b", 0, 0.5, 0], ["Cl", "2d", 0, 0.5, 0.5], ["Cl", "4f", 0.25, 0.25, 0.5]], "relaxed_in": "r²SCAN+rVV10", "starting_structure": "a calculated one from the Alexandria database"}, "ground_state": {"method": "r²SCAN+rVV10", "program": "dft", "energy_above_hull_meV_per_atom": 62, "magnetic_order": "ferromagnetic", "kind_of_order_is_decided_in_this_method": false}, "notes_on_the_results": {"notes": ["Carrier masses, by BoltzTraP2 on the DFT code's bands in r²SCAN+rVV10 without spin–orbit coupling, whose gap is 0.07 eV. They are averaged over the carriers in all of a band edge's valleys at 300 K, with one relaxation time. Below, k is in the reciprocal axes of the conventional cell. The figures in these notes are only a guide, and aren't given as values.", "Electrons, whose edge lies at Γ: 0.50 mₑ at 20° from the normal to the ab plane, 0.52 along b and 0.54 at 20° from a, with a harmonic mean of 0.52. Their density-of-states mass, that of one band with both spins which would hold as many carriers as all their valleys do, is 0.32 mₑ. At the edge's own wavevector, the next band of its spin lies 1.41 eV higher. Among the states within 0.1 eV of the edge, that vertical distance falls to about 1.37 eV. The other spin's edge lies about 1.05 eV higher.", "Holes, whose edge lies at a point near k = (0.37, 0.06, −0.67): 1.28 mₑ at 19° from the normal to the ab plane, 2.49 along b and 4.72 at 19° from a, with a harmonic mean of 2.15. Their density-of-states mass, that of one band with both spins which would hold as many carriers as all their valleys do, is 2.71 mₑ. At the edge's own wavevector, the next band of its spin lies 4.11 eV lower. Among the states within 0.1 eV of the edge, that vertical distance falls to about 3.96 eV. The other spin's edge lies about 4.03 eV lower.", "With a gap under 0.1 eV the masses are unsure, since a slight error in the levels could close it, or change a light mass greatly.", "The remaining notes are on the crystal's structure and ground state.", "The magnetic order is undecided, since a rougher run with opposed spins, which are slight within the atomic spheres, ended near or below parallel spins and wasn't followed up.", "In r²SCAN+rVV10, a gap as narrow as this crystal's is often half the real one, or less."]}, "run_times": {"this_property": ["r²SCAN+rVV10 single point with band energies, 6 runs (15 atoms, 5×5×5 k-mesh, spin-polarised): from 17 s (bands at 24 k-points) to 1.8 min (bands at 320 k-points) on 16 vCPUs, summing to 5.8 min.", "BoltzTraP2, band interpolation and Boltzmann transport (15 atoms, 2 bands, 430 irreducible k-points): 2 s on 4 vCPUs (AMD EPYC).", "Together these used 93 vCPU-minutes."]}}